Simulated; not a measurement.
{"formula": "Ra4CoRe2O12", "space_group": "R-3m", "property": "refractive index and optical absorption", "method": {"name": "r²SCAN+U by independent particles, moved to HSE06's gap, without excitons, local fields, phonons or spin–orbit coupling", "program": "dft", "known_error": "We have no test on magnets, and in our tests on 54 other crystals with direct gaps over 1.2 eV, it missed the refractive index measured below the gap by 3% on average."}, "notes": ["In a magnet one shift for all transitions is crude, and those within an ion's own shell, which colour many such crystals, are missing. If p, d or f levels of Re form a band edge, spin–orbit coupling mixes them, which can brighten a weak or forbidden transition, though not one that parity forbids, and can shrink the spread between polarisations.", "The onsets share the error of HSE06's gap. In our tests on 44 magnetic insulators of 3d metals, HSE06 missed the measured gap, mostly an edge of absorption, by 0.7 eV on average, and was usually too wide.", "Coordinates of k are in the reciprocal axes of the conventional cell.", "The remaining notes are on the crystal's structure and ground state.", "Nearly all the compounds of Ra from which the hull is built are copies of like elements' compounds, so a missing competing phase is likelier than usual.", "In our tests on oxides, the gap in r²SCAN with a U missed measured ones by 0.5 eV on average, and was about as often too wide as too narrow.", "r²SCAN+U can choose the wrong magnetic order, or give one to a crystal that really has none."], "caution": "The crystal's structure or ground state is in some doubt; see the notes after the results.", "structure": {"cell": {"a": 5.818, "c": 28.392}, "sites": [["Ra", "6c", 0, 0, 0.1308], ["Ra", "6c", 0, 0, 0.2919], ["Co", "3a", 0, 0, 0], ["Re", "6c", 0, 0, 0.4182], ["O", "18h", 0.1529, 0.8471, 0.4528], ["O", "18h", 0.1556, 0.8444, 0.6229]], "relaxed_in": "r²SCAN+U (U = 2.3 eV on Co)", "starting_structure": "a guess, made by putting other elements into another crystal's structure, with its cell estimated from like compounds, by learned potentials and a fit to DFT's volumes"}, "values": {"refractive_index_at_long_wavelengths": 2.31, "electronic_permittivity": 5.31, "refractive_index_at_589_nm": 2.44, "refractive_index_at_589_nm_by_polarisation": {"across c": 2.45, "along c": 2.42}, "birefringence_at_long_wavelengths": 0.037, "birefringence_at_589_nm": 0.038, "abbe_number": 11, "onset_of_direct_absorption_at_1_per_μm_eV": 3.09, "onset_above_band_gap_eV": 0.31, "onset_of_direct_absorption_at_10_per_μm_eV": 3.37, "direct_absorption_at_589_nm_per_μm": 0, "efficiency_of_an_ideal_solar_cell_0.5_μm_thick_by_direct_absorption_percent": 3.7}, "ground_state": {"method": "r²SCAN+U", "program": "dft", "energy_above_hull_meV_per_atom": 0, "magnetic_order": "ferromagnetic", "kind_of_order_is_decided_in_this_method": false}, "notes_on_the_results": {"notes": ["Every transition is moved up by 0.74 eV, which makes the least direct gap 2.78 eV, as in HSE06. That is also its band gap.", "The transition across r²SCAN+U's least direct gap, at a point near k = (0, 0.5, 0.06), is forbidden or nearly so: its Kane energy 2|p|²/m is under 0.01 eV. The first transition at that point whose mean Kane energy is 1 eV or more lies 1.57 eV higher.", "Direct absorption that is under 1 per μm, but can still matter in a thick piece, begins at the least direct gap of 2.78 eV.", "Some polarisation reaches 1 per μm at 3.06 eV, and at 3.16 eV all of them do, a spread of 0.10 eV. By axis, it is first reached at 3.06 eV across c and 3.16 eV along c.", "Up to 10 eV, the mean ε₂, smoothed by 0.1 eV, has a peak of 8.8 at 4.7 eV.", "Sunlight (AM1.5G) offers 3.3 mA/cm² above the band gap of 2.78 eV, of which a film 500 nm thick on a mirror, with no reflection at its front, absorbs 1.7. With only the radiative loss of a perfect absorber with that gap, a film's efficiency would be 3.7%.", "The remaining notes are on the crystal's structure and ground state.", "The magnetic order is undecided, since the lowest states are too close to rank with confidence."]}, "run_times": {"this_property": ["HSE06 single point with band energies (19 atoms, 25 k-points, bands at 5 k-points, spin-polarised): 1.7 min on 32 vCPUs (Intel Xeon).", "r²SCAN+U single point with independent-particle optics, 2 runs (19 atoms, 196 k-points, spin-polarised): 62 s (1 k-point for the optics, 63 empty bands) and 20 min (94 empty bands, k·p interpolation between the k-points) on 16 vCPUs (Intel Xeon).", "Together these used 6.6 vCPU-hours."]}}